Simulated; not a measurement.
{"formula": "BaEr2Se4", "space_group": "Pnma", "property": "refractive index and optical absorption", "method": {"name": "r²SCAN+rVV10 by independent particles, moved to HSE06's gap, without excitons, local fields, phonons or spin–orbit coupling", "program": "our DFT code", "known_error": "We have no test with 4f electrons held in the core, and in our tests on 54 other crystals with direct gaps over 1.2 eV, it missed the refractive index measured below the gap by 3% on average."}, "notes": ["The 4f electrons of Er are held in the core, so every transition from or to them is missing, and the real crystal can absorb light below these onsets.", "The onsets share the error of HSE06's gap. In our tests on six semiconductors with 4f electrons in the core, HSE06's gap was narrower than the measured one, mostly an edge of absorption, by 0.35 eV on average and by up to 0.6.", "The remaining notes are on the crystal's structure and ground state.", "Er is calculated as trivalent, with its 4f electrons held in the core, so their moment and levels are left out. Its PAW file is pslibrary's, regenerated with an added f projector that was set by agreement with VASP.", "The gap in r²SCAN+rVV10 is typically 20 to 30% too narrow, by our tests."], "structure": {"cell": {"a": 12.664, "b": 4.136, "c": 14.964}, "sites": [["Ba", "4c", 0.2403, 0.25, 0.1653], ["Er", "4c", 0.0633, 0.25, 0.3914], ["Er", "4c", 0.0796, 0.25, 0.9006], ["Se", "4c", 0.0855, 0.25, 0.5766], ["Se", "4c", 0.294, 0.25, 0.8398], ["Se", "4c", 0.3749, 0.25, 0.5252], ["Se", "4c", 0.4754, 0.25, 0.2832]], "relaxed_in": "r²SCAN+rVV10", "starting_structure": "a measured one from the Crystallography Open Database"}, "values": {"refractive_index_at_long_wavelengths": 2.49, "electronic_permittivity": 6.18, "refractive_index_at_589_nm": 2.66, "refractive_index_at_589_nm_by_polarisation": {"along a": 2.62, "along b": 2.69, "along c": 2.67}, "birefringence_at_long_wavelengths": 0.054, "birefringence_at_589_nm": 0.076, "abbe_number": null, "onset_of_direct_absorption_at_1_per_μm_eV": 2.94, "onset_above_band_gap_eV": 0.84, "onset_of_direct_absorption_at_10_per_μm_eV": 3.57, "direct_absorption_at_589_nm_per_μm": 0, "efficiency_of_an_ideal_solar_cell_0.5_μm_thick_by_direct_absorption_percent": 5.7}, "ground_state": {"method": "r²SCAN+rVV10", "program": "our DFT code", "energy_above_hull_meV_per_atom": 0, "magnetic_order_without_4f_moments": "none"}, "notes_on_the_results": {"notes": ["Every transition is moved up by 0.42 eV, which makes the least direct gap 2.10 eV, as in HSE06. That is also its band gap.", "The transition across r²SCAN+rVV10's least direct gap, at Γ, is forbidden or nearly so: its Kane energy 2|p|²/m is under 0.01 eV. The first transition at that point whose mean Kane energy is 1 eV or more lies 1.22 eV higher.", "Direct absorption that is under 1 per μm, but can still matter in a thick piece, begins at the least direct gap of 2.10 eV.", "Some polarisation reaches 1 per μm at 2.73 eV, and at 3.03 eV all of them do, a spread of 0.31 eV. By axis, it is first reached at 2.95 eV along a, 3.03 eV along b and 2.73 eV along c.", "Up to 9 eV, the mean ε₂, smoothed by 0.1 eV, has peaks of 9.8 at 4.3 eV and 8.4 at 6.8 eV.", "The mean index rises by 0.1611 from 656 to 486 nm, for an Abbe number of 10.3, which doesn't count, since the crystal absorbs at or near those wavelengths.", "Sunlight (AM1.5G) offers 12.6 mA/cm² above the band gap of 2.10 eV, of which a film 500 nm thick on a mirror, with no reflection at its front, absorbs 3.5. With only the radiative loss of a perfect absorber with that gap, a film's efficiency would be 5.7%."]}, "run_times": {"this_property": ["Our DFT code, HSE06 single point with band energies (28 atoms, 12 k-points, bands at 2 k-points): 9.3 min on 32 vCPUs (AMD EPYC).", "Our DFT code, r²SCAN+rVV10 single point with independent-particle optics (28 atoms, 24 k-points, 391 bands, k·p interpolation between the k-points): 2.4 min on 16 vCPUs (Intel Xeon).", "Our DFT code, r²SCAN+rVV10 single point with independent-particle optics (28 atoms, 24 k-points, 1 k-point for the optics, 111 empty bands): 48 s on 16 vCPUs (AMD EPYC).", "Together these used 5.8 vCPU-hours."]}}